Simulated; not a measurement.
{"formula": "Li2PbUSe4", "space_group": "P2/m", "property": "magnetic ground state among collinear orders", "method": {"name": "r²SCAN", "program": "dft", "known_error": "On compounds of Ce, Yb and the actinides in our tests, it told rightly whether a magnet has a net moment or is an antiferromagnet in 29 of 41, and gave moments to 30 of 43 that have no magnetic order. Its competing phases and elements may have used any of our builds. Put on one zero, their energies agreed within 0.13 meV per atom in nine of ten, but about one magnetic run in fifty ended in another state."}, "notes": ["The moments are spins alone, and a site's is that within a sphere whose radius is about 0.4 of its atom's shortest bond.", "A label such as Se1 counts that element's sites, in the structure's order.", "A partly filled 5f shell has several states in r²SCAN, and a calculation can end in one that is up to 0.1 eV per atom above the lowest, with another gap and another ranking of the magnetic orders.", "The moments on uranium are the spins alone, without the orbital moment, which opposes the spin and is usually as large or larger. The real moments on uranium, and their order, may be quite different, or they may vanish.", "r²SCAN puts the filled 5f levels of uranium too high and the empty ones too low, so the real gap may be much wider than r²SCAN's. The ground state leaves out spin–orbit coupling, which may narrow or close its gap."], "caution": "Some of these results are doubtful; see the notes after them.", "values": {"magnetic_order": "antiferromagnetic", "kind_of_order_is_decided_in_this_method": false, "net_moment_μB_per_formula_unit": 0.0, "site_moments_μB": {"U": [2.02, -2.02], "Se1": [0.06, -0.06], "Se2": [0.04, -0.04]}, "list_of_orders": [{"order": "spins opposed in none of the U–U pairs at 4.17 Å, half at 6.92 Å and half at 7.37 Å", "energy_meV_per_magnetic_atom": -42}, {"order": "the ground state's order (spins opposed in none of the U–U pairs at 4.17 Å, none at 6.92 Å and all at 7.37 Å)", "energy_meV_per_magnetic_atom": -0.4}, {"order": "spins opposed in none of the U–U pairs at 4.17 Å, all at 6.92 Å and all at 7.37 Å", "energy_meV_per_magnetic_atom": -0.4}, {"order": "spins opposed in none of the U–U pairs at 4.17 Å, all at 6.92 Å and half at 7.37 Å", "energy_meV_per_magnetic_atom": -0.2}, {"order": "parallel spins", "energy_meV_per_magnetic_atom": 0}, {"order": "spins opposed in all of the U–U pairs at 4.17 Å, all at 6.92 Å and none at 7.37 Å", "energy_meV_per_magnetic_atom": 11.3}]}, "structure": {"cell": {"a": 6.918, "b": 4.175, "c": 7.37, "beta": 110.68}, "sites": [["Li", "1a", 0, 0, 0], ["Li", "1f", 0, 0.5, 0.5], ["Pb", "1e", 0.5, 0.5, 0], ["U", "1g", 0.5, 0, 0.5], ["Se", "2m", 0.2441, 0, 0.7201], ["Se", "2n", 0.244, 0.5, 0.2594]], "relaxed_in": "r²SCAN", "starting_structure": "a calculated one from the Alexandria database"}, "ground_state": {"method": "r²SCAN", "program": "dft", "energy_above_hull_meV_per_atom": 29}, "notes_on_the_results": {"notes": ["By their coarse meshes of k-points, the list's energies can be several meV off.", "The magnetic order is undecided, since the lowest states are too close to rank with confidence. One of them has a net moment of 2.0 μB per formula unit, and the values are for another. Spins are parallel out to 6.92 Å, and opposed in all of the U–U pairs at 7.37 Å and in none at 8.08 Å. The spins form alternating (001) layers, 6.9 Å apart.", "This is the lowest state found from 13 collinear starts. The list's distances and energies, per U, are from rougher runs with fewer k-points, on the structure relaxed from parallel spins. With the full k-points, and relaxed only where that promised a gain, this state lies 0.4 meV per U below parallel spins. Relaxing this order promised next to no gain, so its structure is the one to which the parallel start relaxed. The order that is lowest in the list ends 0.3 meV per U above this one. The gap depends on the order: in r²SCAN and on the same k-points, another state, with a net moment of 2.0 μB per formula unit, has a gap that is 0.05 eV narrower. The list leaves out further states, from 0.0 up.", "The list's differences are far larger than the final runs', so its states probably have other fillings of the orbitals, and those differences aren't couplings of the spins.", "Its bands and formation energy have no values with spin–orbit coupling, since the further runs for that didn't find the crystal's gap again, even without the coupling.", "The sizes of their spin moments in μB with the coupling, and in brackets without it, are: U 1.90 (2.03)."]}}